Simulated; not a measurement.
{"formula": "Na2SrMg(PO4)2", "space_group": "P2_1/c", "property": "spin–orbit splittings at the band edges", "method": {"name": "r²SCAN with spin–orbit coupling", "program": "dft", "known_error": "In our tests on 11 semiconductors with no atom heavier than tellurium, r²SCAN's split-off energies were typically 5% under the measured ones (in Carrier and Wei, arXiv:cond-mat/0403409), while its gaps are usually too narrow, and its spin splittings have had only one test against measurement (Sakano et al., arXiv:1205.3005)."}, "notes": ["The bands, and so the gap, were made self-consistent with spin–orbit coupling, with no atom moved.", "The crystal has an inversion, which with time reversal keeps every level twofold, so no band's spins are split.", "The remaining notes are on the crystal's structure and ground state.", "The gap in r²SCAN is typically 20 to 30% too narrow, by our tests."], "structure": {"cell": {"a": 13.449, "b": 5.253, "c": 9.163, "beta": 90}, "sites": [["Na", "4e", 0.0884, 0.0115, 0.6546], ["Na", "4e", 0.4117, 0.514, 0.8231], ["Sr", "4e", 0.2503, 0.0413, 0.9684], ["Mg", "2a", 0, 0, 0], ["Mg", "2b", 0.5, 0, 0], ["P", "4e", 0.133, 0.522, 0.8223], ["P", "4e", 0.3673, 0.5101, 0.1557], ["O", "4e", 0.0805, 0.2008, 0.4023], ["O", "4e", 0.0879, 0.7268, 0.3791], ["O", "4e", 0.111, 0.503, 0.6572], ["O", "4e", 0.244, 0.5163, 0.8541], ["O", "4e", 0.2569, 0.0379, 0.6795], ["O", "4e", 0.3877, 0.7276, 0.5855], ["O", "4e", 0.4119, 0.1985, 0.5565], ["O", "4e", 0.4216, 0.5026, 0.305]], "relaxed_in": "r²SCAN", "starting_structure": "a calculated one from the Materials Project"}, "values": {"r²SCAN_gap_without_the_coupling_eV": 6.06, "r²SCAN_gap_with_the_coupling_eV": 6.06, "valence_top_at": "Γ", "conduction_bottom_at": "Γ", "valence_spin_splitting_meV": 0, "valence_spin_splitting_coefficient_α_eV_Å": 0, "conduction_spin_splitting_meV": 0, "conduction_spin_splitting_coefficient_α_eV_Å": 0}, "ground_state": {"method": "r²SCAN", "program": "dft", "energy_above_hull_meV_per_atom": 0, "magnetic_order": "none"}, "notes_on_the_results": {"notes": ["Without the coupling, neither edge is a threefold level that lies clear of the other bands, so no split-off energy is given."]}, "run_times": {"this_property": ["r²SCAN+SOC single point with band energies (56 atoms, 16 k-points, with a search for the band edges over many further k-points): 39 s on 16 vCPUs (AMD EPYC)."]}}